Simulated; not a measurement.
{"formula": "LaMgZr2", "space_group": "P4mm", "property": "optical response and colour of a metal", "method": {"name": "r²SCAN", "program": "dft", "known_error": "In our tests on 21 metals, its reflectance near 633 nm missed the measured one by 4 percentage points in the median, but by 19 to 28 in copper, TiN and AuAl₂, and in an earlier test by 38 in VN."}, "notes": ["The spectrum is that of independent particles, without local fields or spin–orbit coupling. The free electrons' damping isn't calculated, but taken as 0.1 eV. The transitions between bands are smeared by 0.1 eV, and their lifetimes, which would smooth peaks and dips, are left out.", "A reflectance is a flat surface's at normal incidence, and the colour is that of its mirror reflection in daylight. They and ε are means over polarisations. The film is free-standing and has that mean ε, and the sunlight is AM1.5G. The sphere is far smaller than the wavelength, and a value for a range is a mean over photon energy.", "r²SCAN misplaces the f levels of La, so the transitions from or to them are unreliable.", "The lowest plasmon is taken as the first energy at which ε₁ rises through zero with an ε₂ under 2, or under 5 if that zero is sharp. The strongest peak of energy loss can lie far higher. Over 8 eV ε₁ often grazes zero, so the plasmon can be many eV wide, and another zero could have counted. Its energy hasn't been tested against measurement."], "structure": {"cell": {"a": 3.256, "c": 9.937}, "sites": [["La", "1a", 0, 0, 0], ["Mg", "1b", 0.5, 0.5, 0.2732], ["Zr", "1a", 0, 0, 0.5066], ["Zr", "1b", 0.5, 0.5, 0.7214]], "relaxed_in": "r²SCAN", "starting_structure": "a calculated one from the Alexandria database"}, "values": {"unscreened_plasma_energy_of_free_electrons_eV": 3.21, "least_unscreened_plasma_energy_over_polarisations_eV": 2.5, "polarisation_of_plasmon_and_onset": "across c", "lowest_plasmon_eV": 11.78, "interband_onset_eV": null, "reflectance_percent": {"450 nm": 59, "550 nm": 65, "633 nm": 66, "650 nm": 66}, "permittivity_at_633_nm": {"ε1": -10, "ε2": 24}, "interband_ε2": {"0.5 eV": 88, "0.75 eV": 62, "1 eV": 48, "1.25 eV": 40, "1.5 eV": 35, "2 eV": 23, "3 eV": 12, "5 eV": 4.9}, "plasmonic_quality_−ε1/ε2_at_633_nm": 0.42, "colour_CIELAB": {"L*": 84, "a*": 0, "b*": 4, "C*": 4}, "sunlight_absorbed_by_an_opaque_piece_percent": 34, "daylight_through_a_10_nm_film_percent": 21, "width_of_hyperbolic_range_eV": 0.0, "absorption_of_a_small_sphere_in_water_um2_per_um3": {"400 to 700 nm": 16, "700 to 1350 nm": 3.8}, "mean_interband_ε2_from_800_to_2500_nm": 51}, "ground_state": {"method": "r²SCAN", "program": "dft", "energy_above_hull_meV_per_atom": 109, "magnetic_order": "none"}, "notes_on_the_results": {"notes": ["The free electrons' plasma energy is 3.21 eV (3.5 across c and 2.5 along c). The plasmon is given for light polarised across c, where the crystal conducts best. With the transitions between bands, the lowest plasmon lies at 11.78 eV, where that polarisation's ε₁ rises through zero and ε₂, with the free electrons' part, is 0.49.", "For light polarised across c, the ε₂ of the transitions between bands is already over 1 at 0.3 eV, the lowest energy that is looked at, so no onset is given. A clear window, in which it stays under 1 just above the plasmon, is looked for only where the plasmon lies under 5 eV.", "At 633 nm, depending on the polarisation, it reflects 65% across c and 67% along c, a contrast of 3 points by the unrounded values.", "The absorption of a small sphere of it in water has no strong, clear peak between 0.5 and 5 eV, but rises to 110 μm² per μm³ by 5 eV. The sphere's plasmon needs ε₁ near −3.5 and a small ε₂.", "From 0.3 eV, the lowest energy that is looked at, to 0.90 eV, ε₁ is negative for one polarisation and positive for another. But to count as hyperbolic it has to be larger in size than ε₂ in both, and no such range is 0.05 eV wide. Within that stretch it comes nearest at 0.57 eV, where ε is −34 + 85i across c and 20 + 76i along c."]}, "run_times": {"this_property": ["r²SCAN single point with independent-particle optics (4 atoms, 588 k-points, 147-point k-mesh for the optics, 76 bands, k·p interpolation between the k-points): 33 s on 4 vCPUs (AMD EPYC)."]}}